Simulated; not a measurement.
{"formula": "AgBi2Se3Cl", "space_group": "P2_1/m", "property": "point defect", "of": {"defect": "Cl vacancy"}, "method": {"name": "HSE06 supercell at one k-point, with the atoms held where r²SCAN+rVV10 left them after a search in PBEsol, and corrected for its size", "program": "VASP 6.6.1, with our DFT code for the band gap and the permittivities, and pydefect 0.10.1 for the correction", "known_error": "Seven anion vacancies' levels were 0.5 eV from measured ones on average."}, "notes": ["Charges from +1 to −1 were calculated, in a supercell of 56 atoms whose images lie 11.5 Å apart. There, at one mean-value k-point, away from Γ, VASP relaxed six defect structures with PBEsol, and then, with r²SCAN+rVV10, the best at each charge that the defect held. A relaxation stops, often at its first step in the second functional, once it is predicted to gain under 4 meV more in the first or 8 meV in the second, and that gain is counted. One that runs out of steps may have up to 50 meV left. The size correction (after Kumagai and Oba) uses a static permittivity of 21 to 115 by axis.", "A shallow level's depth isn't the hybrid's own, since the model takes its mass and permittivity from the study in r²SCAN.", "The remaining notes are on the crystal's structure and ground state.", "r²SCAN+rVV10 puts Cu's and Ag's filled d levels too high, so such a compound's gap is typically 0.6 to 1.1 eV too narrow, and can close.", "With spin–orbit coupling a gap in r²SCAN+rVV10 is usually too narrow, so it needn't be nearer the real one than the gap without."], "structure": {"cell": {"a": 8.025, "b": 4.105, "c": 11.145, "beta": 104.13}, "sites": [["Ag", "2e", 0.0488, 0.25, 0.4136], ["Bi", "2e", 0.1912, 0.25, 0.9329], ["Bi", "2e", 0.5334, 0.25, 0.3425], ["Se", "2e", 0.0458, 0.25, 0.151], ["Se", "2e", 0.2024, 0.25, 0.6649], ["Se", "2e", 0.69, 0.25, 0.5884], ["Cl", "2e", 0.5948, 0.25, 0.9021]], "relaxed_in": "r²SCAN+rVV10", "starting_structure": "a measured one from the Crystallography Open Database"}, "values": {"host_band_gap_eV": 1.1, "stable_charges": [1, 0], "transition_levels": [{"charges": "+1/0", "above_valence_band_eV": 1.1, "below_conduction_band_eV": 0.0, "kind": "shallow donor"}]}, "ground_state": {"method": "r²SCAN+rVV10", "program": "our DFT code", "energy_above_hull_meV_per_atom": 0, "magnetic_order": "none"}, "notes_on_the_results": {"notes": ["VASP then ran HSE06 on three of the defect's structures and on the perfect cell, with the atoms held. Those are the states that were stable in r²SCAN or might become so, and the hybrid hasn't tested any other charge. The valence-band top is the perfect cell's highest level, moved by r²SCAN's step from its k-point to the true top, and the gap of 1.1 eV is HSE06's by our DFT code. These values leave out spin–orbit coupling, which narrows the ground state's gap by 0.23 eV.", "As the Fermi level rises through the gap, the defect's charge goes from +1 to 0. (+1/0) is shallow: no deeper state of its electron was found, and a hydrogen-like model with a calculated band mass of 0.29 free-electron masses binds it by under 0.01 eV. No negative state was found to be stable in the gap (though the crossing (+1/−1) lies only 0.08 eV inside the conduction band).", "Counting from the valence-band top, the study from r²SCAN+rVV10's energies, in the same gap, has (+1/0) shallow, under 0.01 eV from the conduction-band bottom by a hydrogen-like model.", "At a charge of +1, its 5 nearest Bi (at first 3.00 to 3.37 Å away) move about 0.1 Å outwards, its nearest Se (at first 3.58 Å away) moves about 0.1 Å inwards, and its 2 nearest Cl (at first 3.59 Å away) move about 0.15 Å inwards."]}, "run_times": {"this_property": ["Our DFT code, r²SCAN single point (14 atoms, 30 k-points): 15 s on 4 vCPUs (AMD EPYC).", "Our DFT code, r²SCAN single point (14 atoms, 120 k-points): 10 s on 16 vCPUs (AMD EPYC).", "Our DFT code, r²SCAN single point with band energies, 2 runs (14 atoms, 70 k-points): 16 s (bands at 79 k-points) and 20 s (bands at 134 k-points) on 16 vCPUs (AMD EPYC).", "Our DFT code, r²SCAN single point with band energies, 3 runs (14 atoms, 70 k-points): from 20 s (bands at 5 k-points) to 22 s (bands at 10 k-points) on 4 vCPUs (AMD EPYC), summing to 63 s.", "Our DFT code, HSE06 single point with band energies (14 atoms, 48 k-points, bands at 6 k-points): 5.1 min on 16 vCPUs (AMD EPYC).", "Our DFT code, HSE06 single point (14 atoms, 48 k-points): 3.6 min on 16 vCPUs (AMD EPYC).", "Our DFT code, r²SCAN single point with band energies (14 atoms, 70 k-points, bands at 4 k-points): 19 s on 4 vCPUs (AMD EPYC).", "Our DFT code, r²SCAN DFPT Γ-point phonons, permittivity and Born charges with their ground state (14 atoms, 70 k-points, 270-point k-mesh for the density and further k-points of its own for the field's response): 5.3 min on 16 vCPUs (AMD EPYC).", "Our DFT code, r²SCAN DFPT Γ-point phonons with their ground state (14 atoms, 240 k-points): 2.6 min on 16 vCPUs (AMD EPYC).", "pydefect, finite-size charge corrections, 11 runs: 2 to 3 s each on 4 vCPUs, summing to 24 s.", "Its runs, timed or not, include those on the perfect crystal, and the semilocal search for the defect's structures."]}}